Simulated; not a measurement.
{"subject": "a clean grain boundary", "material": "Ir (fcc)", "boundary": "Σ59 (7-13)[11-2] symmetric tilt boundary", "method": "Plane-wave PAW DFT in our DFT code, at 0 K, without vibrations or spin–orbit coupling. The cell is a periodic bicrystal of 48 atoms, with two equivalent boundaries about 12 Å apart. r²SCAN relaxed its atoms (to 0.01 eV/Å, from a shaken start in place of the program's test for saddles) and its third vector, with the other two held at r²SCAN's bulk lattice. The boundary's energy is the bicrystal's excess over the perfect crystal, on the same k-points in the plane. The work of separation is the energy to part one boundary into two faces in the same repeat, so it has no plastic work and no larger reconstruction. The faces are as the cut leaves them, and may keep part of the boundary. r²SCAN relaxed the faces on a coarser mesh, and their energy is on the bicrystal's. The values in PBEsol and RPBE are single points on r²SCAN's structures, scaled evenly to each method's own bulk volume. The bicrystal's mesh has 112 k-points, a Gaussian smearing of 0.15 eV is extrapolated to none, and the smooth cutoff's middle is 570 eV in r²SCAN, 450 eV in PBEsol and 450 eV in RPBE. The search for lower electronic states was on for these energies.", "search": "Potentials only proposed the structures. 783 trials, many with annealing, varied the grains' slide and the boundary's number of atoms, in repeats of up to 2 coincidence cells. Most ran on the learned potential NEP89, and the learned potential PET-MAD ranked the best. The first two searches, which were independent, ended on the same energy. r²SCAN relaxed 3 candidates, and this is the lowest that ended soundly, or the simplest within 0.003 J/m² plus 0.7% of it. The cut is the weakest that the potential found among 31 flat and wavy ones, with the two weakest compared in r²SCAN.", "lab_check": "This sort missed its lab check, of clean boundaries in metals. The median of three of our higher-energy boundaries stood for a polycrystal. The energies were measured hot, and ours are at 0 K. Works of separation are unchecked.", "our_tests": "These are of samples from all our crystals. Of 62 boundaries searched again, about three times as long and from other seeds, 4 fell by 3 to 5% in energy and no other by over 1%. In 30, grains 1.7 times as thick changed the energy by 1.3% on average (at most 6.5%), and the excess volume by 0.03 Å (10% of its mean). Relaxing 13 again, with no symmetry and the program's own tolerances and test for saddles, left 12 within 0.5%, while one grain of the other transformed. On six, VASP's r²SCAN was within 3% of our DFT code's in the work of separation, and in the energy within 4%, or 0.003 J/m² for a twin of 0.02.", "geometry": {"relation": "The upper grain is the lower one turned by 180° about the boundary's normal.", "disorientation_deg": 46.0, "lower_grain's_directions": {"x": "[11-2]", "y": "[-1 17 8]"}, "r²SCAN_lattice_constants_A": [3.845, 3.845, 3.845], "in_series": ["symmetric tilt about [11-2], at 85.1° (the tilt angle, which is 0° on (1-10))"]}, "boundary_energy_J_m2": {"r²SCAN": 1.906, "PBEsol": 2.097, "RPBE": 1.744}, "work_of_separation_J_m2": {"r²SCAN": 4.69, "PBEsol": 4.93, "RPBE": 3.8}, "agreement": "The methods agree on the sign of the boundary's energy, and span 19% of r²SCAN's value. The methods agree on the sign of the work of separation, and span 24% of r²SCAN's value.", "r²SCAN_form": {"about": "A bond joins atoms within 3.28 Å. An atom is disturbed if its nearest shells, of twelve or more atoms, lie, as a root mean square, over a tenth of the shortest bond from their places in either grain. A hole's radius is the distance from its middle to the nearest nucleus. Counts are for one boundary.", "excess_volume_A3_per_A2": 0.45, "repeat_in_coincidence_cells": 1, "repeat's_area_A2": 28.4, "the_boundary's_plane_is": "no mirror or glide plane", "disturbed_atoms_per_nm2": 35.2, "net_bonds_missing_per_nm2": 28.2, "bonds_cut_in_separation_per_nm2": 31.7, "shortest_distances_A": {"bicrystal": {"Ir–Ir": 2.48}, "bulk": {"Ir–Ir": 2.72}}, "roomiest_hole's_radius_A": {"bicrystal": 2.23, "bulk": 1.92}}, "r²SCAN_sites": {"about": "The 11 most disturbed of the boundary's unlike sites, and then the bulk's.", "columns": ["element", "height_over_the_boundary_A", "in_each_repeat", "bonds", "shortest_bond_A", "mean_bond_A", "voronoi_volume_A3", "bader_charge_e"], "rows": [["Ir", -0.39, 1, 9, 2.48, 2.61, 14.6, -0.07], ["Ir", -0.37, 1, 12, 2.71, 2.83, 16.4, -0.04], ["Ir", 1.33, 1, 9, 2.48, 2.68, 16.2, 0.03], ["Ir", -1.24, 1, 9, 2.65, 2.69, 17.1, 0.02], ["Ir", 0.85, 1, 10, 2.58, 2.68, 15.3, -0.02], ["Ir", -1.72, 1, 11, 2.58, 2.71, 14.8, -0.03], ["Ir", 1.8, 1, 11, 2.54, 2.71, 15.0, -0.03], ["Ir", -2.15, 1, 11, 2.59, 2.72, 15.1, -0.02], ["Ir", 2.24, 1, 11, 2.62, 2.72, 15.4, 0.02], ["Ir", 2.77, 1, 11, 2.69, 2.72, 15.2, 0.01], ["Ir", -2.7, 1, 12, 2.55, 2.72, 14.2, 0.04], ["Ir", "bulk", null, 12, 2.72, 2.72, 14.2, 0.0]]}, "r²SCAN_other_forms": [{"repeat_in_coincidence_cells": 1, "boundary_energy_J_m2": 1.911, "excess_volume_A3_per_A2": 0.4}, {"repeat_in_coincidence_cells": 2, "boundary_energy_J_m2": 1.986, "excess_volume_A3_per_A2": 0.44}], "r²SCAN_structure": {"about": "The relaxed bicrystal, in Cartesian Å. One boundary lies at z = 12.46, and the other at about 0.", "cell": [[4.709, 0.0, 0.0], [0.785, 6.029, 0.0], [0.0, 0.0, 24.922]], "atoms": ["Ir 2.34 4.72 0.85", "Ir 0.71 1.15 1.33", "Ir 4.65 3.78 1.80", "Ir 3.07 0.31 2.24", "Ir 2.31 2.84 2.77", "Ir 1.49 5.38 3.31", "Ir 4.65 1.92 3.77", "Ir 3.85 4.48 4.31", "Ir 2.28 1.00 4.74", "Ir 1.50 3.55 5.30", "Ir 4.65 0.09 5.80", "Ir 3.86 2.64 6.26", "Ir 3.07 5.19 6.80", "Ir 1.53 1.70 7.28", "Ir 0.72 4.27 7.77", "Ir 3.88 0.81 8.27", "Ir 3.09 3.35 8.80", "Ir 2.29 5.90 9.29", "Ir 0.75 2.42 9.76", "Ir 4.66 5.02 10.31", "Ir 3.04 1.48 10.74", "Ir 2.27 4.09 11.22", "Ir 4.60 3.11 12.07", "Ir 0.75 0.51 12.09", "Ir 3.16 1.30 13.31", "Ir 4.79 4.88 13.79", "Ir 0.85 2.25 14.26", "Ir 2.42 5.72 14.70", "Ir 3.18 3.18 15.23", "Ir 4.00 0.64 15.78", "Ir 0.85 4.10 16.23", "Ir 1.64 1.55 16.77", "Ir 3.21 5.03 17.20", "Ir 3.99 2.48 17.76", "Ir 0.85 5.94 18.26", "Ir 1.64 3.39 18.72", "Ir 2.42 0.84 19.27", "Ir 3.97 4.33 19.74", "Ir 4.77 1.76 20.24", "Ir 1.61 5.22 20.74", "Ir 2.41 2.68 21.26", "Ir 3.20 0.13 21.75", "Ir 4.74 3.61 22.22", "Ir 0.83 1.01 22.77", "Ir 2.45 4.55 23.20", "Ir 3.22 1.94 23.68", "Ir 0.89 2.92 24.53", "Ir 4.74 5.51 24.55"]}, "run_times": ["search for the boundary's low forms, on the learned potential NEP89 (in LAMMPS) and the learned potential PET-MAD, 2 runs: 254 to 584 s each on 16 vCPUs (AMD EPYC).", "r²SCAN relaxation of the bulk, in our DFT code (1 atoms): 14 s on 16 vCPUs (AMD EPYC).", "r²SCAN relaxation of one form of the boundary, with single points of it and of the perfect crystal, in our DFT code, 3 runs (48 to 98 atoms): 240 to 1,051 s each on 16 vCPUs (AMD EPYC).", "r²SCAN single points of the bicrystal and the perfect crystal, in our DFT code, 2 runs (48 atoms): 421 to 462 s each on 16 vCPUs (AMD EPYC).", "search for the weakest cut, on the learned potential PET-MAD (48 atoms): 36 s on 16 vCPUs (AMD EPYC).", "r²SCAN relaxation and single point of the cleaved cell, in our DFT code, 2 runs (48 atoms): 617 to 966 s each on 16 vCPUs (AMD EPYC).", "PBEsol relaxation of the bulk, in our DFT code (1 atoms): 16 s on 16 vCPUs (AMD EPYC).", "PBEsol single points of the bicrystal and the perfect crystal, in our DFT code (48 atoms): 215 s on 16 vCPUs (AMD EPYC).", "PBEsol single point of the cleaved cell, in our DFT code (48 atoms): 204 s on 16 vCPUs (AMD EPYC).", "RPBE relaxation of the bulk, in our DFT code (1 atoms): 12 s on 16 vCPUs (AMD EPYC).", "RPBE single points of the bicrystal and the perfect crystal, in our DFT code (48 atoms): 184 s on 16 vCPUs (AMD EPYC).", "RPBE single point of the cleaved cell, in our DFT code (48 atoms): 221 s on 16 vCPUs (AMD EPYC).", "r²SCAN single points of the bicrystal and the perfect crystal, in our DFT code, in which at least one calculation stopped for want of memory: 1,476 s on 16 vCPUs (AMD EPYC).", "r²SCAN single points of the bicrystal and the perfect crystal, in our DFT code (98 atoms): 1,362 s on 32 vCPUs (Intel Xeon)."]}